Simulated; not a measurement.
{"formula": "Fe3Ge", "space_group": "Pm-3m", "property": "dilute substitutional solute", "of": {"solute": "Ga"}, "method": {"name": "r²SCAN supercell, relaxed in a fixed cell and corrected for its strain", "program": "dft", "known_error": "In pure non-magnetic metals, plain r²SCAN missed 22 measured heats of solution by 0.13 eV on average and up to 0.5, 32 changes of volume by 0.6 Å³ and up to 3.8, with transition metals' the worst, and 18 bindings with a vacancy by 0.07 eV and up to 0.2, and all three heats at saturation were 0.3 to 0.7 eV too high; no compound was checked; no magnet was checked in this functional."}, "notes": ["One atom of Ga took the place of one of Ge or Fe in a ferromagnetic supercell of 64 atoms that repeats every 10.4 Å, and the atoms were relaxed in the fixed cell. Each of two unlike sites was calculated.", "The remaining notes are on the crystal's structure and ground state.", "r²SCAN can give a metal moments that are too large, or that the real one lacks, and can choose the wrong order."], "structure": {"cell": {"a": 3.663}, "sites": [["Fe", "3c", 0, 0.5, 0.5], ["Ge", "1a", 0, 0, 0]], "relaxed_in": "r²SCAN", "starting_structure": "a calculated one from the Materials Project"}, "values": {"replaces": "Ge", "heat_of_solution_from_its_element_eV": -0.43, "chemical_potential_of_the_replaced_atom_for_that_heat_from_its_element_eV": -0.2, "heat_of_solution_at_saturation_eV": -0.01, "change_of_volume_Å3_per_solute_atom": -1.1, "solute_moment_μB": -0.2}, "ground_state": {"method": "r²SCAN", "program": "dft", "energy_above_hull_meV_per_atom": 0, "magnetic_order": "ferromagnetic"}, "notes_on_the_results": {"notes": ["Its heat of solution on Ge is −0.43 eV, counted from α-Ga (space group Cmce), so dissolving it gives off heat. That is for the growth of the host that favours the solute most, with a chemical potential, counted from the element at 0 K, of −0.20 eV for Ge, in equilibrium with solid Fe₉Ge (structure by analogy). The heat would be 0.66 eV on Fe, in the growth that favours each. So those differences needn't be site preferences. The Ga prefers the site of Ge to that of Fe by 1.15 eV where the host is grown poorest in Ge, and the site of Ge to that of Fe by 0.88 eV where it is poorest in Fe. At saturation the heat on Ge is −0.01 eV, with chemical potentials, counted from the elements at 0 K, of −0.22 eV for Ga and 0.00 eV for Ge, in equilibrium with solid Fe₆GaGe (structure by analogy). That heat depends on how stable solid Fe₆GaGe really is, for which only a predicted structure was used. With little or no cost even then, it may dissolve far beyond the dilute limit, or form a compound that isn't listed.", "With the Ga on Ge, relaxing moves the nearest atoms: 12 Fe by under 0.01 Å. The Ga stays on the site, and as nearest neighbours has 12 Fe at 2.59 Å. By the cell's stress and the host's bulk modulus, each atom of Ga would shrink the crystal by 1.1 Å³, or 9% of a mean atom's volume. The Ga has a moment of 0.17 μB, against the host's. It changes the crystal's net moment by −0.57 μB.", "On Fe the Ga would change the volume by +4.7 Å³, has next to no moment, and has 8 Fe at 2.60 Å and 4 Ge at 2.65 Å.", "No site between the atoms was calculated. Each cell was relaxed again after the Ga had been pushed 0.3 Å off its place, so that no symmetry could hold it. That gained no more than 0.02 eV. A lower form may still have been missed. Zero-point motion and the entropy of vibrations are left out."]}, "run_times": {"this_property": ["Choice of a supercell: 2 s on 16 vCPUs (AMD EPYC).", "r²SCAN single point, 3 runs (4 atoms, 3,456 k-points, spin-polarised): 7 to 13 s each on 4 vCPUs (AMD EPYC), summing to 32 s.", "r²SCAN single point, 2 runs (64 atoms, 6×6×6 k-mesh, spin-polarised): 1.9 to 3.6 min each on 16 vCPUs (AMD EPYC).", "r²SCAN relaxation in a fixed cell, 6 runs (64 atoms, 3×3×3 k-mesh, spin-polarised): from 39 s (4 steps) to 5.1 min (5 steps) on 16 vCPUs (AMD EPYC), summing to 13 min.", "Together these used 5.0 vCPU-hours.", "Its runs, timed or not, include those on the perfect crystal, but not any shared ones behind its elements' energies and its competing phases."]}}